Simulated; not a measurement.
{"formula": "Cs2NaRuCl6", "space_group": "P-3m1", "property": "a calculation that gave no result", "of": {"calculation": "magnetocrystalline anisotropy", "settings": {"functional": "r2SCAN", "self-consistent": false}}, "method": {"name": "magnetocrystalline anisotropy, for the crystal as relaxed in r²SCAN+rVV10", "program": "dft"}, "notes": ["The remaining notes are on the crystal's structure and ground state.", "Without a U, the gap in r²SCAN+rVV10 of a compound with moments on an open d shell can be several times too narrow.", "r²SCAN+rVV10 can choose the wrong magnetic order, or give one to a crystal that really has none."], "caution": "The crystal's structure or ground state is in some doubt; see the notes after the results.", "structure": {"cell": {"a": 7.13, "c": 6.328}, "sites": [["Cs", "2d", "1/3", "2/3", 0.2553], ["Na", "1a", 0, 0, 0], ["Ru", "1b", 0, 0, 0.5], ["Cl", "6i", 0.1595, 0.8405, 0.714]], "relaxed_in": "r²SCAN+rVV10", "starting_structure": "a calculated one, made by putting other elements into a structure from the Materials Project or the Crystallography Open Database and relaxing it with the learned potential PET-OMat"}, "ground_state": {"method": "r²SCAN+rVV10", "program": "dft", "energy_above_hull_meV_per_atom": 5, "magnetic_order": "antiferromagnetic", "kind_of_order_is_decided_in_this_method": false}, "notes_on_the_results": {"notes": ["The anisotropy is not settled, since second variation couldn't be solved, and self-consistent runs alone aren't made for an order of so low a symmetry. The finest k-mesh has 36 points, with a smearing of 0.05 eV.", "The remaining notes are on the crystal's structure and ground state.", "The magnetic order is undecided, since the lowest states are too close to rank with confidence.", "A distortion to a lower symmetry strains the crystal by up to 0.4% and shifts atoms by up to 0.02 Å, which is averaged out in the structure that is given.", "The ground state leaves out spin–orbit coupling, which is strong on Ru, and can change or remove the moments, and with them the order and any gap."]}, "run_times": {"this_calculation": ["r²SCAN single point with force-theorem magnetic anisotropy, stopped by an error (20 atoms, 36 k-points, spin-polarised): 90 s on 16 vCPUs (Intel Xeon).", "r²SCAN single point (20 atoms, 36 k-points, spin-polarised): 23 s on 16 vCPUs (Intel Xeon).", "pymatgen, Ewald sums of magnetic dipoles: 1 s on 4 vCPUs (AMD EPYC).", "Together these used 30 vCPU-minutes."]}}